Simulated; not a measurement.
{"material": "RhSn₂ on Si(001)", "family": "metallic compounds on silicon and germanium", "design": {"semiconductor": "Si", "face": "(001)", "contact": "RhSn2"}, "name": "RhSn₂ on Si(001)", "semiconductor": "Si", "semiconductor_face": "(001)", "contact": "RhSn2", "contact_structure": "relaxed from COD 1523795", "contact_space_group": "I4/mcm", "spin": "none, so any magnetic order is left out", "terminating_element": null, "segregated_element": null, "method": "Periodic cells of alternating semiconductor and contact, each with two interfaces and its own orientation of the contact, which takes the strain. The learned potential PET-MAD chose each cell's endings and arrangement. Our DFT code then relaxed all but the semiconductor's middle in r²SCAN (PAW, 480 eV). A barrier joins r²SCAN's Fermi level to the bulk's HSE06 band edges through the electrostatic potential in that middle, with spin–orbit coupling in the valence edge. It and the interface energy are means of the cell's two interfaces. The interface energy is against the bulk semiconductor and the strained contact, whose strain energy is the learned potential's, at the chemical potentials given, and against the pure element for any added atoms. A relaxation has settled once its forces are under 0.12 eV/Å and the next step promises under 0.03 eV, or once they are under 0.35 eV/Å and two steps have gained under 0.03 eV.", "check_against_measurements": {"summary": "This method failed its comparison with measurements on such contacts. Against published barriers of 12 compound contacts on Si and Ge, half of them sputtered nitrides and most with one reading, it was 0.30 eV off (root mean square). The difference between two contacts was 0.36 eV off, which is worse than the 0.26 eV of predicting none, and had the right sign in only 7 of 18 pairs that differ by 0.2 eV or more. Three of the nitrides, including the worst miss, had an amorphous layer at the interface, which the calculation lacks, but it fails without them too. SiGe and interface energies are unchecked. So these values are this method's, and aren't known to be a real contact's.", "properties": {}}, "notes": ["every interface is clean and at 0 K; the search lets the outer 3 to 4 Å of each crystal mix, which for a reactive metal can take up most or all of the contact, as that may be only 11 Å thick", "the search is short and can miss the lowest arrangement, and the barriers have no image lowering or band bending", "the k-mesh is shifted to leave out the zone's centre, so states at a band's very edge aren't sampled; a negative barrier means that the Fermi level lies in the band, and its size is rough", "VASP supplied the band edges' small steps from the k-mesh to the true extrema, and the spin–orbit shift"], "caution": "Some of these results are doubtful; see the notes after them.", "electron_barrier_eV": 0.65, "hole_barrier_eV": 0.47, "hse06_band_gap_eV": 1.12, "interface_energy_J_per_m2": 0.71, "values_are": "means over the cells", "cells_without_a_result": 0, "barrier_standard_error_eV": 0.07, "barrier_standard_error_is": "from the 0.14 eV by which such a contact's cells usually scatter", "chemical_potentials_against_the_elements_eV": {"Si": 0.0, "Rh": -0.66, "Sn": -0.33}, "cells": [{"contact_face": "(110)", "contact_strains_percent": [3.5, -3.8], "area_angstrom2": 103.6, "formula": "Rh34Si109Sn48", "electron_barrier_eV": 0.57, "hole_barrier_eV": 0.55, "interface_energy_J_per_m2": 0.71, "depth_of_the_deepest_atom_whose_bonding_differs_from_the_bulks_angstrom": 4.1, "k_mesh": [6, 2, 1], "largest_force_eV_per_angstrom": 0.091, "relaxation_settled": true, "thickest_mixed_layer_angstrom": 2.0, "contact_atoms": 82, "contact_atoms_over_3.6_angstrom_from_the_semiconductors": 47, "structure_from_the_learned_potential": {"lattice_angstrom": [[3.846, 3.846, 0.0], [-15.386, 11.539, 0.0], [3.39, -1.171, 36.02]], "species": ["Sn", "Sn", "Sn", "Sn", "Sn", "Sn", "Sn", "Sn", "Sn", "Sn", "Sn", "Sn", "Rh", "Rh", "Rh", "Rh", "Rh", "Rh", "Rh", "Rh", "Si", "Si", "Si", "Si", "Si", "Si", "Si", "Si", "Si", "Si", "Si", "Si", "Si", "Rh", "Si", "Si", "Si", "Si", "Si", "Si", "Si", "Si", "Si", "Si", "Si", "Si", "Si", "Si", "Si", "Si", "Si", "Si", "Si", "Si", "Si", "Si", "Si", "Si", "Si", "Si", "Si", "Si", "Si", "Si", "Si", "Si", "Si", "Si", "Si", "Si", "Si", "Si", "Si", "Si", "Si", "Si", "Si", "Si", "Si", "Si", "Si", "Si", "Si", "Si", "Si", "Si", "Si", "Si", "Si", "Si", "Si", "Si", "Si", "Si", "Si", "Si", "Si", "Si", "Si", "Si", "Si", "Si", "Si", "Si", "Si", "Si", "Si", "Si", "Si", "Si", "Si", "Si", "Si", "Si", "Si", "Si", "Si", "Si", "Rh", "Si", "Si", "Si", "Si", "Si", "Si", "Si", "Si", "Si", "Si", "Rh", "Si", "Si", "Rh", "Rh", "Rh", "Rh", "Rh", "Rh", "Rh", "Sn", "Sn", "Sn", "Sn", "Sn", "Sn", "Sn", "Sn", "Sn", "Sn", "Sn", "Sn", "Sn", "Sn", "Sn", "Sn", "Rh", "Rh", "Rh", "Rh", "Rh", "Rh", "Rh", "Rh", "Sn", "Sn", "Sn", "Sn", "Sn", "Sn", "Sn", "Sn", "Sn", "Sn", "Sn", "Sn", "Sn", "Sn", "Sn", "Sn", "Rh", "Rh", "Rh", "Rh", "Rh", "Rh", "Rh", "Rh", "Sn", "Sn", "Sn", "Sn"], "cartesian_positions_angstrom": [[-4.205, 4.512, -14.0], [-3.152, 7.726, -13.752], [-5.068, 10.339, -13.569], [-10.07, 12.148, -13.429], [-12.864, 11.445, -13.462], [0.484, 2.483, -13.57], [-8.09, 9.672, -13.373], [-2.385, 1.896, -13.592], [-1.675, 5.034, -12.142], [3.387, 3.505, -11.817], [-5.624, 7.368, -11.883], [-10.966, 8.66, -11.631], [-3.82, 3.452, -11.648], [-8.152, 7.836, -11.392], [-9.732, 13.671, -11.246], [-13.613, 12.822, -11.265], [0.724, 4.135, -11.475], [-6.372, 9.911, -11.156], [-3.051, 7.338, -11.154], [-9.32, 10.739, -11.002], [-11.425, 12.34, -10.311], [-3.95, 9.493, -10.47], [-4.011, 5.343, -10.278], [0.094, 2.409, -10.067], [0.046, 5.789, -9.911], [-8.168, 9.311, -9.504], [-10.804, 10.176, -9.138], [-9.398, 13.478, -8.897], [-1.795, 1.931, -8.747], [-5.921, 5.685, -8.895], [-13.273, 13.295, -8.849], [-5.773, 9.687, -8.813], [-2.044, 5.782, -8.826], [-7.599, 11.59, -8.649], [-9.253, 7.923, -7.803], [-9.76, 11.545, -7.518], [2.025, 3.767, -7.535], [-5.795, 7.683, -7.534], [-1.936, 3.864, -7.423], [-13.465, 11.469, -7.43], [-1.986, 7.684, -7.456], [-7.72, 11.539, -6.207], [-3.896, 7.687, -6.12], [-7.669, 7.704, -6.105], [0.054, 3.848, -6.15], [-3.88, 3.842, -6.109], [-11.581, 11.556, -6.06], [0.013, -0.019, -6.093], [-11.539, 9.616, -4.76], [-3.846, 9.616, -4.76], [-7.693, 9.616, -4.76], [0.0, 5.77, -4.76], [-3.846, 5.77, -4.76], [-11.539, 13.462, -4.76], [0.0, 1.923, -4.76], [-5.77, 9.616, -3.4], [-1.923, 5.77, -3.4], [-5.77, 5.77, -3.4], [1.923, 1.923, -3.4], [-1.923, 1.923, -3.4], [-9.616, 9.616, -3.4], [-9.616, 13.462, -3.4], [-9.616, 7.693, -2.04], [-1.923, 7.693, -2.04], [-5.77, 7.693, -2.04], [1.923, 3.846, -2.04], [-1.923, 3.846, -2.04], [-9.616, 11.539, -2.04], [-13.462, 11.539, -2.04], [-3.846, 7.693, -0.68], [0.0, 3.846, -0.68], [-3.846, 3.846, -0.68], [-11.539, 11.539, -0.68], [0.0, 0.0, -0.68], [-7.693, 7.693, -0.68], [-7.693, 11.539, -0.68], [-3.846, 9.616, 0.68], [0.0, 5.77, 0.68], [-3.846, 5.77, 0.68], [-11.539, 13.462, 0.68], [0.0, 1.923, 0.68], [-7.693, 9.616, 0.68], [-11.539, 9.616, 0.68], [-1.923, 5.77, 2.04], [1.923, 1.923, 2.04], [-1.923, 1.923, 2.04], [-9.616, 9.616, 2.04], [-9.616, 13.462, 2.04], [-5.77, 5.77, 2.04], [-5.77, 9.616, 2.04], [-1.923, 7.693, 3.4], [1.923, 3.846, 3.4], [-1.923, 3.846, 3.4], [-9.616, 11.539, 3.4], [-13.462, 11.539, 3.4], [-5.77, 7.693, 3.4], [-9.616, 7.693, 3.4], [0.0, 3.846, 4.76], [-11.539, 11.539, 4.76], [0.0, 0.0, 4.76], [-7.693, 7.693, 4.76], [-7.693, 11.539, 4.76], [-3.846, 3.846, 4.76], [-3.846, 7.693, 4.76], [-0.112, 5.773, 6.096], [-11.4, 13.462, 6.106], [-0.163, 1.913, 6.086], [-7.631, 9.638, 6.152], [-11.459, 9.608, 6.131], [-3.874, 5.77, 6.13], [-3.89, 9.6, 6.14], [-5.809, 5.848, 7.456], [-9.543, 9.549, 7.498], [-9.483, 13.547, 7.532], [-1.995, 5.655, 7.543], [-5.753, 9.621, 7.599], [-2.181, 1.875, 7.603], [-12.983, 13.505, 7.796], [0.149, 1.9, 8.361], [-1.979, 7.731, 8.707], [-9.527, 11.518, 8.758], [-6.42, 7.598, 8.965], [-8.896, 7.78, 8.986], [-13.607, 11.498, 9.156], [-1.525, 3.815, 9.098], [0.94, 4.023, 9.096], [3.233, 3.604, 9.258], [-3.764, 2.96, 9.541], [-11.581, 12.533, 9.764], [-5.758, 9.612, 10.042], [-7.813, 10.966, 10.332], [-3.583, 8.43, 10.362], [-0.26, 4.96, 10.903], [-5.19, 4.081, 11.119], [-9.946, 8.495, 11.17], [-10.962, 14.38, 11.139], [-5.284, 6.995, 11.182], [-10.084, 11.432, 11.178], [-2.297, 3.188, 11.365], [-7.486, 8.143, 11.796], [-12.249, 9.763, 11.723], [-2.929, 5.776, 11.699], [2.229, 4.402, 11.782], [-11.373, 12.804, 13.305], [-14.181, 12.138, 13.304], [-0.514, 3.368, 13.243], [-0.119, 6.63, 13.293], [-6.511, 11.012, 13.466], [-5.824, 5.39, 13.399], [-4.746, 8.45, 13.475], [-9.338, 10.303, 13.463], [-2.819, 5.866, 14.736], [2.124, 3.987, 14.781], [-12.328, 9.721, 14.784], [-7.552, 7.859, 14.977], [-5.164, 6.865, 15.707], [-0.34, 4.968, 15.479], [-10.892, 14.498, 15.598], [-9.951, 8.806, 15.715], [-4.705, 4.001, 15.621], [0.193, 2.043, 15.492], [-10.404, 11.654, 15.681], [-5.626, 9.768, 15.816], [-3.233, 8.77, 16.509], [-2.248, 3.037, 16.231], [-12.83, 12.572, 16.379], [-8.024, 10.738, 16.542], [-4.16, 5.624, 17.93], [0.64, 3.646, 17.756], [-9.927, 13.23, 17.923], [-8.972, 7.51, 18.042], [-1.324, 6.264, 17.817], [-0.35, 0.386, 17.79], [-10.939, 10.049, 17.981], [-6.129, 8.165, 18.04], [-2.262, 3.045, 19.189], [-12.836, 12.558, 19.356], [-8.032, 10.696, 19.521], [-3.216, 8.828, 19.488], [-4.618, 4.086, 20.155], [0.128, 1.982, 19.916], [-10.463, 11.626, 20.219], [-5.616, 9.745, 20.352], [-0.304, 5.003, 20.012], [-10.934, 14.498, 20.148], [-9.967, 8.765, 20.29], [-5.114, 6.932, 20.298], [-2.647, 5.955, 21.033], [2.049, 3.941, 20.846], [-12.398, 9.751, 21.122], [-7.571, 7.771, 21.206]]}, "structure_relaxed_in_r2scan": {"lattice_angstrom": [[3.846, 3.846, 0.0], [-15.386, 11.539, 0.0], [3.265, -1.123, 36.019]], "species": ["Sn", "Sn", "Sn", "Sn", "Sn", "Sn", "Sn", "Sn", "Sn", "Sn", "Sn", "Sn", "Rh", "Rh", "Rh", "Rh", "Rh", "Rh", "Rh", "Rh", "Si", "Si", "Si", "Si", "Si", "Si", "Si", "Si", "Si", "Si", "Si", "Si", "Si", "Rh", "Si", "Si", "Si", "Si", "Si", "Si", "Si", "Si", "Si", "Si", "Si", "Si", "Si", "Si", "Si", "Si", "Si", "Si", "Si", "Si", "Si", "Si", "Si", "Si", "Si", "Si", "Si", "Si", "Si", "Si", "Si", "Si", "Si", "Si", "Si", "Si", "Si", "Si", "Si", "Si", "Si", "Si", "Si", "Si", "Si", "Si", "Si", "Si", "Si", "Si", "Si", "Si", "Si", "Si", "Si", "Si", "Si", "Si", "Si", "Si", "Si", "Si", "Si", "Si", "Si", "Si", "Si", "Si", "Si", "Si", "Si", "Si", "Si", "Si", "Si", "Si", "Si", "Si", "Si", "Si", "Si", "Si", "Si", "Si", "Rh", "Si", "Si", "Si", "Si", "Si", "Si", "Si", "Si", "Si", "Si", "Rh", "Si", "Si", "Rh", "Rh", "Rh", "Rh", "Rh", "Rh", "Rh", "Sn", "Sn", "Sn", "Sn", "Sn", "Sn", "Sn", "Sn", "Sn", "Sn", "Sn", "Sn", "Sn", "Sn", "Sn", "Sn", "Rh", "Rh", "Rh", "Rh", "Rh", "Rh", "Rh", "Rh", "Sn", "Sn", "Sn", "Sn", "Sn", "Sn", "Sn", "Sn", "Sn", "Sn", "Sn", "Sn", "Sn", "Sn", "Sn", "Sn", "Rh", "Rh", "Rh", "Rh", "Rh", "Rh", "Rh", "Rh", "Sn", "Sn", "Sn", "Sn"], "cartesian_positions_angstrom": [[-4.11, 4.48, -14.028], [-3.019, 7.692, -13.749], [-4.966, 10.283, -13.555], [-9.981, 12.12, -13.406], [-12.756, 11.414, -13.4], [0.585, 2.509, -13.539], [-8.013, 9.648, -13.368], [-2.271, 1.895, -13.557], [-1.575, 4.978, -12.174], [3.5, 3.479, -11.812], [-5.532, 7.323, -11.919], [-10.86, 8.636, -11.624], [-3.773, 3.462, -11.653], [-8.036, 7.745, -11.348], [-9.653, 13.65, -11.207], [-13.551, 12.873, -11.267], [0.802, 4.144, -11.364], [-6.273, 9.829, -11.174], [-2.976, 7.228, -11.187], [-9.208, 10.709, -11.032], [-11.408, 12.391, -10.215], [-3.888, 9.387, -10.49], [-4.034, 5.304, -10.243], [0.085, 2.352, -10.072], [-0.047, 5.816, -9.92], [-8.119, 9.328, -9.514], [-10.792, 10.21, -9.214], [-9.421, 13.468, -8.857], [-1.844, 1.89, -8.803], [-5.916, 5.699, -8.864], [-13.322, 13.323, -8.821], [-5.749, 9.725, -8.818], [-2.088, 5.783, -8.802], [-7.585, 11.637, -8.632], [-9.226, 7.956, -7.853], [-9.79, 11.548, -7.507], [2.005, 3.772, -7.522], [-5.804, 7.706, -7.53], [-1.956, 3.837, -7.442], [-13.49, 11.474, -7.435], [-1.999, 7.683, -7.428], [-7.765, 11.541, -6.191], [-3.91, 7.691, -6.107], [-7.694, 7.71, -6.105], [0.034, 3.845, -6.154], [-3.885, 3.839, -6.106], [-11.608, 11.551, -6.052], [-0.003, -0.014, -6.088], [-11.539, 9.616, -4.76], [-3.846, 9.616, -4.76], [-7.693, 9.616, -4.76], [0.0, 5.77, -4.76], [-3.846, 5.77, -4.76], [-11.539, 13.462, -4.76], [0.0, 1.923, -4.76], [-5.77, 9.616, -3.4], [-1.923, 5.77, -3.4], [-5.77, 5.77, -3.4], [1.923, 1.923, -3.4], [-1.923, 1.923, -3.4], [-9.616, 9.616, -3.4], [-9.616, 13.462, -3.4], [-9.616, 7.693, -2.04], [-1.923, 7.693, -2.04], [-5.77, 7.693, -2.04], [1.923, 3.846, -2.04], [-1.923, 3.846, -2.04], [-9.616, 11.539, -2.04], [-13.462, 11.539, -2.04], [-3.846, 7.693, -0.68], [0.0, 3.846, -0.68], [-3.846, 3.846, -0.68], [-11.539, 11.539, -0.68], [0.0, 0.0, -0.68], [-7.693, 7.693, -0.68], [-7.693, 11.539, -0.68], [-3.846, 9.616, 0.68], [0.0, 5.77, 0.68], [-3.846, 5.77, 0.68], [-11.539, 13.462, 0.68], [0.0, 1.923, 0.68], [-7.693, 9.616, 0.68], [-11.539, 9.616, 0.68], [-1.923, 5.77, 2.04], [1.923, 1.923, 2.04], [-1.923, 1.923, 2.04], [-9.616, 9.616, 2.04], [-9.616, 13.462, 2.04], [-5.77, 5.77, 2.04], [-5.77, 9.616, 2.04], [-1.923, 7.693, 3.4], [1.923, 3.846, 3.4], [-1.923, 3.846, 3.4], [-9.616, 11.539, 3.4], [-13.462, 11.539, 3.4], [-5.77, 7.693, 3.4], [-9.616, 7.693, 3.4], [0.0, 3.846, 4.76], [-11.539, 11.539, 4.76], [0.0, 0.0, 4.76], [-7.693, 7.693, 4.76], [-7.693, 11.539, 4.76], [-3.846, 3.846, 4.76], [-3.846, 7.693, 4.76], [-0.168, 5.783, 6.082], [-11.385, 13.459, 6.096], [-0.209, 1.913, 6.075], [-7.641, 9.64, 6.156], [-11.446, 9.606, 6.117], [-3.896, 5.773, 6.116], [-3.898, 9.599, 6.14], [-5.814, 5.849, 7.456], [-9.556, 9.548, 7.509], [-9.462, 13.526, 7.506], [-2.039, 5.643, 7.543], [-5.76, 9.622, 7.603], [-2.175, 1.87, 7.516], [-12.942, 13.465, 7.824], [0.181, 1.856, 8.352], [-2.002, 7.724, 8.689], [-9.552, 11.523, 8.754], [-6.433, 7.639, 8.918], [-8.886, 7.74, 8.936], [-13.597, 11.443, 9.12], [-1.555, 3.763, 9.031], [0.982, 3.996, 8.974], [3.254, 3.568, 9.298], [-3.81, 2.975, 9.537], [-11.595, 12.517, 9.775], [-5.772, 9.618, 10.105], [-7.821, 11.002, 10.326], [-3.58, 8.365, 10.369], [-0.208, 4.888, 10.765], [-5.2, 4.056, 11.128], [-9.953, 8.517, 11.152], [-10.949, 14.381, 11.138], [-5.277, 6.984, 11.192], [-10.068, 11.49, 11.191], [-2.303, 3.191, 11.296], [-7.515, 8.066, 11.746], [-12.227, 9.786, 11.735], [-2.928, 5.781, 11.721], [2.256, 4.428, 11.751], [-11.348, 12.829, 13.336], [-14.164, 12.156, 13.291], [-0.531, 3.414, 13.206], [-0.096, 6.644, 13.296], [-6.517, 11.046, 13.474], [-5.84, 5.398, 13.402], [-4.75, 8.42, 13.491], [-9.306, 10.282, 13.437], [-2.828, 5.882, 14.721], [2.144, 4.003, 14.762], [-12.308, 9.738, 14.768], [-7.542, 7.858, 15.001], [-5.155, 6.886, 15.795], [-0.343, 4.982, 15.482], [-10.866, 14.524, 15.618], [-9.944, 8.8, 15.759], [-4.721, 4.026, 15.608], [0.219, 2.064, 15.431], [-10.378, 11.645, 15.631], [-5.618, 9.777, 15.782], [-3.232, 8.785, 16.54], [-2.232, 3.055, 16.214], [-12.806, 12.582, 16.386], [-8.016, 10.744, 16.565], [-4.145, 5.612, 17.97], [0.667, 3.652, 17.746], [-9.914, 13.227, 17.932], [-8.976, 7.526, 18.06], [-1.321, 6.253, 17.819], [-0.345, 0.417, 17.791], [-10.95, 10.07, 18.006], [-6.134, 8.169, 18.063], [-2.251, 3.051, 19.179], [-12.816, 12.564, 19.356], [-8.045, 10.7, 19.534], [-3.215, 8.853, 19.512], [-4.625, 4.087, 20.192], [0.153, 2.001, 19.931], [-10.447, 11.641, 20.294], [-5.63, 9.756, 20.342], [-0.275, 5.023, 20.014], [-10.918, 14.511, 20.16], [-9.992, 8.765, 20.329], [-5.109, 6.94, 20.341], [-2.641, 5.959, 21.062], [2.067, 3.924, 20.865], [-12.404, 9.77, 21.179], [-7.586, 7.8, 21.246]]}}, {"contact_face": "(110)", "contact_strains_percent": [-0.3, -4.9], "area_angstrom2": 74.0, "formula": "Rh26Si101Sn36", "electron_barrier_eV": 0.64, "hole_barrier_eV": 0.47, "interface_energy_J_per_m2": 0.62, "rough_electron_barriers_at_the_semiconductors_upper_and_lower_faces_from_the_field_in_its_middle_eV": [0.7, 0.59], "k_mesh": [6, 2, 1], "largest_force_eV_per_angstrom": 0.092, "relaxation_settled": true, "thickest_mixed_layer_angstrom": 2.1, "contact_atoms": 62, "contact_atoms_over_3.6_angstrom_from_the_semiconductors": 34, "structure_from_the_learned_potential": {"lattice_angstrom": [[3.846, 3.846, 0.0], [-11.539, 7.693, 0.0], [3.6, -0.668, 42.589]], "species": ["Sn", "Sn", "Sn", "Sn", "Sn", "Sn", "Sn", "Sn", "Sn", "Rh", "Rh", "Rh", "Rh", "Si", "Si", "Si", "Rh", "Rh", "Si", "Si", "Si", "Si", "Si", "Rh", "Si", "Si", "Si", "Si", "Si", "Si", "Si", "Si", "Si", "Si", "Si", "Si", "Si", "Si", "Si", "Si", "Si", "Si", "Si", "Si", "Si", "Si", "Si", "Si", "Si", "Si", "Si", "Si", "Si", "Si", "Si", "Si", "Si", "Si", "Si", "Si", "Si", "Si", "Si", "Si", "Si", "Si", "Si", "Si", "Si", "Si", "Si", "Si", "Si", "Si", "Si", "Si", "Si", "Si", "Si", "Si", "Si", "Si", "Si", "Si", "Si", "Si", "Si", "Si", "Si", "Si", "Si", "Si", "Si", "Si", "Si", "Si", "Si", "Si", "Si", "Si", "Si", "Si", "Si", "Si", "Si", "Si", "Si", "Si", "Si", "Si", "Si", "Si", "Si", "Si", "Si", "Si", "Rh", "Si", "Rh", "Rh", "Rh", "Rh", "Rh", "Rh", "Sn", "Sn", "Sn", "Sn", "Sn", "Sn", "Sn", "Sn", "Sn", "Sn", "Sn", "Sn", "Rh", "Rh", "Rh", "Rh", "Rh", "Rh", "Sn", "Sn", "Sn", "Sn", "Sn", "Sn", "Sn", "Sn", "Sn", "Sn", "Sn", "Sn", "Rh", "Rh", "Rh", "Rh", "Rh", "Rh", "Sn", "Sn", "Sn"], "cartesian_positions_angstrom": [[0.109, 4.939, -16.477], [-4.327, 9.141, -16.461], [-5.004, 6.035, -16.441], [-10.343, 7.274, -16.418], [2.052, 2.662, -16.25], [-2.862, 3.985, -16.215], [-2.02, 7.129, -15.006], [-7.329, 8.016, -14.715], [-0.863, 1.725, -14.489], [-7.882, 10.66, -14.111], [0.691, 3.948, -13.998], [-4.493, 8.026, -13.995], [-5.993, 5.704, -13.937], [-5.624, 9.98, -13.63], [-0.238, 6.034, -13.436], [-3.713, 5.635, -13.362], [-2.238, 3.782, -13.286], [-9.406, 8.285, -12.961], [2.022, 2.885, -12.362], [-5.592, 7.131, -12.063], [-2.983, 8.207, -12.064], [-0.292, 3.841, -11.736], [-11.285, 7.658, -11.589], [-1.975, 6.061, -11.542], [-3.78, 3.701, -11.438], [-7.749, 7.8, -11.385], [-4.155, 5.854, -10.492], [-0.03, 1.936, -10.3], [-7.661, 5.749, -10.216], [0.078, 5.608, -10.142], [-7.584, 9.698, -10.066], [-1.984, 5.812, -8.978], [1.912, 1.98, -8.882], [-1.864, 1.887, -8.807], [-5.786, 5.782, -8.795], [-5.682, 9.581, -8.768], [-1.974, 3.882, -7.562], [-1.923, 7.669, -7.514], [-9.585, 7.725, -7.505], [1.92, 3.837, -7.444], [-5.748, 7.681, -7.424], [3.871, 3.841, -6.124], [-3.818, 7.686, -6.108], [-7.693, 7.702, -6.108], [-0.041, 3.861, -6.143], [-3.854, 3.839, -6.14], [0.0, 1.923, -4.76], [-7.693, 5.77, -4.76], [-7.693, 9.616, -4.76], [0.0, 5.77, -4.76], [-3.846, 5.77, -4.76], [-5.77, 9.616, -3.4], [-1.923, 5.77, -3.4], [-5.77, 5.77, -3.4], [1.923, 1.923, -3.4], [-1.923, 1.923, -3.4], [-9.616, 7.693, -2.04], [-1.923, 7.693, -2.04], [-5.77, 7.693, -2.04], [1.923, 3.846, -2.04], [-1.923, 3.846, -2.04], [-3.846, 7.693, -0.68], [0.0, 3.846, -0.68], [-3.846, 3.846, -0.68], [-7.693, 7.693, -0.68], [3.846, 3.846, -0.68], [-7.693, 5.77, 0.68], [0.0, 5.77, 0.68], [-3.846, 5.77, 0.68], [-7.693, 9.616, 0.68], [0.0, 1.923, 0.68], [-1.923, 5.77, 2.04], [1.923, 1.923, 2.04], [-1.923, 1.923, 2.04], [-5.77, 5.77, 2.04], [-5.77, 9.616, 2.04], [-1.923, 7.693, 3.4], [1.923, 3.846, 3.4], [-1.923, 3.846, 3.4], [-5.77, 7.693, 3.4], [-9.616, 7.693, 3.4], [0.0, 3.846, 4.76], [-7.693, 7.693, 4.76], [3.846, 3.846, 4.76], [-3.846, 3.846, 4.76], [-3.846, 7.693, 4.76], [-0.031, 5.773, 6.119], [-7.672, 9.612, 6.11], [-0.007, 1.922, 6.12], [-3.866, 5.776, 6.137], [-7.665, 5.761, 6.134], [-9.596, 9.601, 7.451], [-1.955, 1.93, 7.46], [-5.748, 9.565, 7.476], [-1.951, 5.818, 7.504], [-5.762, 5.762, 7.552], [-9.541, 7.656, 8.778], [-2.0, 3.868, 8.803], [1.911, 3.836, 8.798], [-5.747, 7.69, 8.926], [-1.947, 7.7, 8.966], [-11.476, 7.668, 10.065], [-0.074, 3.824, 10.098], [-7.696, 7.606, 10.262], [-3.829, 3.891, 10.305], [-3.865, 7.729, 10.386], [0.017, 1.883, 11.415], [-7.7, 9.624, 11.431], [0.026, 5.693, 11.507], [-3.902, 5.792, 11.762], [-7.667, 5.8, 11.808], [1.949, 4.927, 12.591], [1.939, 2.525, 12.64], [-1.81, 6.054, 12.901], [-5.988, 9.536, 12.973], [-5.591, 5.754, 13.537], [-0.069, 1.844, 13.884], [-0.57, 4.092, 14.074], [-7.903, 6.044, 14.226], [-4.984, 3.637, 14.615], [-6.068, 7.955, 14.669], [1.778, 3.802, 14.72], [-2.595, 5.001, 14.874], [-6.862, 10.768, 14.808], [-8.756, 8.732, 14.999], [-2.548, 2.444, 15.353], [-3.619, 7.476, 15.314], [-5.783, 9.571, 16.832], [-0.354, 0.311, 16.87], [-6.632, 6.575, 16.88], [-1.37, 5.48, 17.098], [0.55, 3.311, 17.019], [-4.462, 4.709, 17.039], [-3.683, 7.534, 18.399], [-2.387, 2.43, 18.427], [-8.742, 8.857, 18.237], [-8.196, 6.292, 19.032], [-2.968, 4.962, 19.335], [2.08, 3.73, 19.368], [-6.231, 8.184, 19.398], [-1.136, 6.985, 19.318], [0.239, 1.706, 19.101], [-6.853, 10.756, 20.025], [-5.629, 5.647, 20.089], [-0.45, 4.336, 20.13], [-7.783, 7.794, 21.556], [-2.65, 6.524, 21.599], [-1.335, 1.382, 21.558], [-4.722, 8.586, 21.582], [-3.422, 3.46, 21.597], [1.737, 2.162, 21.538], [-5.594, 5.668, 23.063], [-0.423, 4.341, 23.088], [-6.893, 10.719, 23.064], [-6.245, 8.222, 24.115], [-1.102, 6.886, 23.854], [0.213, 1.774, 23.706], [-8.158, 6.278, 23.742], [-3.059, 5.011, 23.921], [2.136, 3.687, 24.032], [-8.842, 8.8, 24.84], [-3.656, 7.578, 24.803], [-2.358, 2.44, 24.67]]}, "structure_relaxed_in_r2scan": {"lattice_angstrom": [[3.846, 3.846, 0.0], [-11.539, 7.693, 0.0], [3.617, -0.645, 42.646]], "species": ["Sn", "Sn", "Sn", "Sn", "Sn", "Sn", "Sn", "Sn", "Sn", "Rh", "Rh", "Rh", "Rh", "Si", "Si", "Si", "Rh", "Rh", "Si", "Si", "Si", "Si", "Si", "Rh", "Si", "Si", "Si", "Si", "Si", "Si", "Si", "Si", "Si", "Si", "Si", "Si", "Si", "Si", "Si", "Si", "Si", "Si", "Si", "Si", "Si", "Si", "Si", "Si", "Si", "Si", "Si", "Si", "Si", "Si", "Si", "Si", "Si", "Si", "Si", "Si", "Si", "Si", "Si", "Si", "Si", "Si", "Si", "Si", "Si", "Si", "Si", "Si", "Si", "Si", "Si", "Si", "Si", "Si", "Si", "Si", "Si", "Si", "Si", "Si", "Si", "Si", "Si", "Si", "Si", "Si", "Si", "Si", "Si", "Si", "Si", "Si", "Si", "Si", "Si", "Si", "Si", "Si", "Si", "Si", "Si", "Si", "Si", "Si", "Si", "Si", "Si", "Si", "Si", "Si", "Si", "Si", "Rh", "Si", "Rh", "Rh", "Rh", "Rh", "Rh", "Rh", "Sn", "Sn", "Sn", "Sn", "Sn", "Sn", "Sn", "Sn", "Sn", "Sn", "Sn", "Sn", "Rh", "Rh", "Rh", "Rh", "Rh", "Rh", "Sn", "Sn", "Sn", "Sn", "Sn", "Sn", "Sn", "Sn", "Sn", "Sn", "Sn", "Sn", "Rh", "Rh", "Rh", "Rh", "Rh", "Rh", "Sn", "Sn", "Sn"], "cartesian_positions_angstrom": [[0.126, 4.98, -16.472], [-4.339, 9.104, -16.498], [-5.054, 6.016, -16.46], [-10.353, 7.266, -16.426], [2.036, 2.654, -16.272], [-2.802, 3.998, -16.113], [-2.009, 7.146, -15.036], [-7.301, 7.985, -14.706], [-0.932, 1.699, -14.475], [-7.882, 10.65, -14.125], [0.63, 3.908, -13.983], [-4.468, 8.013, -14.02], [-5.964, 5.698, -13.894], [-5.625, 9.963, -13.662], [-0.261, 6.036, -13.444], [-3.651, 5.673, -13.35], [-2.218, 3.789, -13.214], [-9.388, 8.268, -12.993], [2.026, 2.894, -12.356], [-5.554, 7.144, -12.046], [-3.01, 8.225, -12.062], [-0.247, 3.79, -11.701], [-11.263, 7.668, -11.588], [-1.966, 6.117, -11.532], [-3.8, 3.69, -11.416], [-7.742, 7.803, -11.392], [-4.149, 5.829, -10.463], [-0.01, 1.899, -10.264], [-7.678, 5.754, -10.222], [0.087, 5.569, -10.126], [-7.597, 9.697, -10.08], [-1.982, 5.822, -8.986], [1.925, 1.969, -8.858], [-1.852, 1.888, -8.793], [-5.808, 5.788, -8.791], [-5.692, 9.578, -8.773], [-1.98, 3.891, -7.563], [-1.93, 7.669, -7.516], [-9.582, 7.715, -7.495], [1.918, 3.83, -7.432], [-5.752, 7.684, -7.421], [3.871, 3.84, -6.119], [-3.823, 7.686, -6.107], [-7.692, 7.7, -6.102], [-0.045, 3.864, -6.141], [-3.857, 3.841, -6.138], [0.0, 1.923, -4.76], [-7.693, 5.77, -4.76], [-7.693, 9.616, -4.76], [0.0, 5.77, -4.76], [-3.846, 5.77, -4.76], [-5.77, 9.616, -3.4], [-1.923, 5.77, -3.4], [-5.77, 5.77, -3.4], [1.923, 1.923, -3.4], [-1.923, 1.923, -3.4], [-9.616, 7.693, -2.04], [-1.923, 7.693, -2.04], [-5.77, 7.693, -2.04], [1.923, 3.846, -2.04], [-1.923, 3.846, -2.04], [-3.846, 7.693, -0.68], [0.0, 3.846, -0.68], [-3.846, 3.846, -0.68], [-7.693, 7.693, -0.68], [3.846, 3.846, -0.68], [-7.693, 5.77, 0.68], [0.0, 5.77, 0.68], [-3.846, 5.77, 0.68], [-7.693, 9.616, 0.68], [0.0, 1.923, 0.68], [-1.923, 5.77, 2.04], [1.923, 1.923, 2.04], [-1.923, 1.923, 2.04], [-5.77, 5.77, 2.04], [-5.77, 9.616, 2.04], [-1.923, 7.693, 3.4], [1.923, 3.846, 3.4], [-1.923, 3.846, 3.4], [-5.77, 7.693, 3.4], [-9.616, 7.693, 3.4], [0.0, 3.846, 4.76], [-7.693, 7.693, 4.76], [3.846, 3.846, 4.76], [-3.846, 3.846, 4.76], [-3.846, 7.693, 4.76], [-0.03, 5.772, 6.118], [-7.678, 9.615, 6.106], [-0.008, 1.922, 6.121], [-3.863, 5.777, 6.133], [-7.664, 5.762, 6.133], [-9.599, 9.608, 7.453], [-1.955, 1.928, 7.463], [-5.752, 9.576, 7.464], [-1.95, 5.817, 7.502], [-5.758, 5.766, 7.546], [-9.549, 7.66, 8.777], [-1.997, 3.868, 8.803], [1.908, 3.839, 8.802], [-5.747, 7.704, 8.904], [-1.938, 7.7, 8.953], [-11.485, 7.672, 10.068], [-0.071, 3.83, 10.103], [-7.687, 7.616, 10.243], [-3.832, 3.886, 10.303], [-3.866, 7.739, 10.354], [0.012, 1.888, 11.405], [-7.708, 9.624, 11.426], [0.022, 5.691, 11.533], [-3.909, 5.809, 11.728], [-7.646, 5.806, 11.777], [1.966, 4.916, 12.574], [1.923, 2.511, 12.618], [-1.839, 6.047, 12.898], [-5.954, 9.548, 12.93], [-5.552, 5.756, 13.522], [-0.08, 1.862, 13.887], [-0.564, 4.1, 14.064], [-7.868, 6.044, 14.195], [-4.974, 3.623, 14.599], [-6.057, 7.984, 14.647], [1.792, 3.795, 14.72], [-2.603, 4.986, 14.865], [-6.785, 10.774, 14.789], [-8.719, 8.751, 14.947], [-2.566, 2.432, 15.319], [-3.611, 7.478, 15.248], [-5.826, 9.562, 16.864], [-0.336, 0.288, 16.857], [-6.664, 6.577, 16.845], [-1.373, 5.479, 17.099], [0.568, 3.295, 17.006], [-4.479, 4.704, 17.037], [-3.681, 7.528, 18.398], [-2.392, 2.419, 18.409], [-8.745, 8.848, 18.201], [-8.183, 6.28, 19.037], [-2.972, 4.944, 19.32], [2.066, 3.726, 19.38], [-6.239, 8.188, 19.416], [-1.147, 6.972, 19.373], [0.231, 1.708, 19.104], [-6.857, 10.762, 20.021], [-5.628, 5.65, 20.084], [-0.455, 4.327, 20.135], [-7.782, 7.791, 21.561], [-2.652, 6.516, 21.613], [-1.338, 1.373, 21.542], [-4.721, 8.602, 21.592], [-3.416, 3.47, 21.614], [1.746, 2.172, 21.541], [-5.602, 5.672, 23.075], [-0.408, 4.33, 23.136], [-6.903, 10.714, 23.098], [-6.247, 8.222, 24.144], [-1.086, 6.871, 23.885], [0.192, 1.767, 23.645], [-8.157, 6.286, 23.762], [-3.088, 5.036, 23.923], [2.143, 3.663, 24.12], [-8.871, 8.789, 24.883], [-3.648, 7.606, 24.81], [-2.342, 2.444, 24.69]]}}, {"contact_face": "(100)", "contact_strains_percent": [6.4, -5.4], "area_angstrom2": 74.0, "formula": "Rh24Si85Sn32", "electron_barrier_eV": 0.64, "hole_barrier_eV": 0.48, "interface_energy_J_per_m2": 0.66, "rough_electron_barriers_at_the_semiconductors_upper_and_lower_faces_from_the_field_in_its_middle_eV": [0.73, 0.55], "depth_of_the_deepest_atom_whose_bonding_differs_from_the_bulks_angstrom": 4.0, "k_mesh": [4, 4, 1], "largest_force_eV_per_angstrom": 0.116, "relaxation_settled": true, "thickest_mixed_layer_angstrom": 1.0, "contact_atoms": 56, "contact_atoms_over_3.6_angstrom_from_the_semiconductors": 33, "structure_from_the_learned_potential": {"lattice_angstrom": [[3.846, 7.693, 0.0], [-7.693, 3.846, 0.0], [-1.124, 1.201, 37.263]], "species": ["Rh", "Rh", "Rh", "Rh", "Sn", "Sn", "Sn", "Sn", "Sn", "Sn", "Sn", "Sn", "Rh", "Rh", "Rh", "Rh", "Rh", "Si", "Si", "Si", "Si", "Si", "Rh", "Si", "Si", "Si", "Si", "Si", "Si", "Si", "Si", "Si", "Si", "Si", "Si", "Si", "Si", "Si", "Si", "Si", "Si", "Si", "Si", "Si", "Si", "Si", "Si", "Si", "Si", "Si", "Si", "Si", "Si", "Si", "Si", "Si", "Si", "Si", "Si", "Si", "Si", "Si", "Si", "Si", "Si", "Si", "Si", "Si", "Si", "Si", "Si", "Si", "Si", "Si", "Si", "Si", "Si", "Si", "Si", "Si", "Si", "Si", "Si", "Si", "Si", "Si", "Si", "Si", "Si", "Si", "Si", "Si", "Si", "Si", "Si", "Si", "Si", "Si", "Rh", "Rh", "Si", "Si", "Si", "Si", "Si", "Rh", "Rh", "Rh", "Rh", "Sn", "Sn", "Sn", "Sn", "Sn", "Sn", "Sn", "Sn", "Rh", "Rh", "Rh", "Rh", "Sn", "Sn", "Sn", "Sn", "Sn", "Sn", "Sn", "Sn", "Rh", "Rh", "Rh", "Rh", "Sn", "Sn", "Sn", "Sn", "Sn", "Sn", "Sn", "Sn"], "cartesian_positions_angstrom": [[1.043, 8.56, -14.979], [-1.756, 7.526, -14.957], [0.086, 1.746, -14.841], [-4.727, 6.555, -14.546], [-2.521, 5.232, -13.842], [-1.087, 9.864, -13.804], [0.981, 4.228, -13.675], [2.838, 7.065, -13.6], [-1.875, 2.2, -12.834], [-6.06, 4.942, -12.651], [-0.445, 7.127, -12.334], [-3.978, 7.71, -12.014], [-3.773, 3.826, -11.948], [-0.862, 4.456, -11.9], [1.768, 5.826, -11.437], [-1.788, 9.14, -11.318], [-0.506, 0.714, -11.186], [-3.809, 10.105, -10.462], [-3.805, 5.62, -10.337], [-0.065, 2.795, -10.2], [-3.805, 2.331, -10.169], [-0.01, 5.26, -9.907], [-5.66, 3.89, -9.914], [-5.796, 6.054, -9.018], [-1.885, 1.904, -8.924], [-2.074, 9.418, -8.903], [2.078, 5.754, -8.889], [-1.999, 5.745, -8.808], [-1.947, 3.807, -7.472], [1.934, 7.689, -7.544], [-5.806, 3.872, -7.541], [-5.686, 7.734, -7.441], [-1.922, 7.643, -7.435], [0.034, 7.696, -6.132], [-3.891, 3.842, -6.143], [-3.814, 7.692, -6.068], [-7.701, 3.851, -6.153], [0.014, 3.849, -6.14], [0.0, 9.616, -4.76], [-3.846, 5.77, -4.76], [-3.846, 9.616, -4.76], [0.0, 1.923, -4.76], [0.0, 5.77, -4.76], [1.923, 5.77, -3.4], [-1.923, 1.923, -3.4], [-1.923, 5.77, -3.4], [-1.923, 9.616, -3.4], [-5.77, 5.77, -3.4], [1.923, 7.693, -2.04], [-1.923, 3.846, -2.04], [-1.923, 7.693, -2.04], [-5.77, 3.846, -2.04], [-5.77, 7.693, -2.04], [-3.846, 7.693, -0.68], [-7.693, 3.846, -0.68], [0.0, 3.846, -0.68], [0.0, 7.693, -0.68], [-3.846, 3.846, -0.68], [-3.846, 9.616, 0.68], [0.0, 1.923, 0.68], [0.0, 5.77, 0.68], [0.0, 9.616, 0.68], [-3.846, 5.77, 0.68], [-1.923, 5.77, 2.04], [-1.923, 9.616, 2.04], [-5.77, 5.77, 2.04], [1.923, 5.77, 2.04], [-1.923, 1.923, 2.04], [-1.923, 7.693, 3.4], [-5.77, 3.846, 3.4], [-5.77, 7.693, 3.4], [1.923, 7.693, 3.4], [-1.923, 3.846, 3.4], [0.0, 3.846, 4.76], [0.0, 7.693, 4.76], [-3.846, 3.846, 4.76], [-3.846, 7.693, 4.76], [-3.846, 11.539, 4.76], [-0.008, 5.758, 6.137], [0.005, 9.626, 6.126], [-3.833, 5.749, 6.129], [-3.845, 9.621, 6.104], [-0.018, 1.937, 6.138], [-1.931, 9.694, 7.463], [-5.764, 5.837, 7.473], [1.941, 5.764, 7.476], [-1.928, 5.666, 7.524], [-1.941, 1.869, 7.531], [-1.924, 7.71, 8.694], [-5.998, 3.955, 8.843], [-5.661, 7.732, 8.869], [1.943, 7.627, 8.898], [-1.9, 3.718, 8.971], [-0.049, 7.538, 10.064], [-3.699, 7.923, 10.189], [0.112, 3.643, 10.209], [3.744, 7.689, 10.43], [-4.84, 3.875, 10.806], [-2.583, 3.741, 11.198], [-2.58, 9.777, 11.359], [-0.458, 5.614, 11.319], [-3.409, 5.939, 11.372], [-0.132, 9.403, 11.427], [0.647, 2.181, 12.01], [-4.728, 9.395, 12.198], [-5.055, 5.072, 12.848], [-0.196, 0.146, 12.911], [0.996, 6.558, 12.935], [-1.93, 5.803, 13.172], [-2.349, 1.574, 13.535], [-1.869, 10.175, 13.884], [0.124, 4.181, 13.858], [-4.055, 7.407, 13.885], [-0.786, 7.299, 14.99], [-3.124, 4.376, 15.006], [-6.699, 5.335, 15.062], [2.663, 6.368, 15.078], [-3.867, 1.996, 15.905], [1.876, 3.922, 16.076], [-2.931, 8.756, 16.071], [-0.991, 2.996, 16.16], [-0.183, 5.401, 17.135], [-5.948, 3.443, 17.134], [2.014, 8.286, 17.125], [-3.726, 6.33, 17.122], [-2.766, 3.46, 18.188], [-4.711, 9.22, 18.203], [-1.144, 8.263, 18.149], [0.745, 2.506, 18.228], [-1.936, 5.868, 19.246], [-0.083, 0.089, 19.268], [0.933, 6.81, 19.304], [-4.864, 4.906, 19.24], [-2.133, 1.532, 20.318], [-4.074, 7.308, 20.313], [0.136, 4.414, 20.392], [-1.837, 10.184, 20.243], [-0.8, 7.287, 21.418], [-6.634, 5.373, 21.393], [-3.083, 4.467, 21.338], [2.652, 6.326, 21.575]]}, "structure_relaxed_in_r2scan": {"lattice_angstrom": [[3.846, 7.693, 0.0], [-7.693, 3.846, 0.0], [-1.117, 1.243, 37.339]], "species": ["Rh", "Rh", "Rh", "Rh", "Sn", "Sn", "Sn", "Sn", "Sn", "Sn", "Sn", "Sn", "Rh", "Rh", "Rh", "Rh", "Rh", "Si", "Si", "Si", "Si", "Si", "Rh", "Si", "Si", "Si", "Si", "Si", "Si", "Si", "Si", "Si", "Si", "Si", "Si", "Si", "Si", "Si", "Si", "Si", "Si", "Si", "Si", "Si", "Si", "Si", "Si", "Si", "Si", "Si", "Si", "Si", "Si", "Si", "Si", "Si", "Si", "Si", "Si", "Si", "Si", "Si", "Si", "Si", "Si", "Si", "Si", "Si", "Si", "Si", "Si", "Si", "Si", "Si", "Si", "Si", "Si", "Si", "Si", "Si", "Si", "Si", "Si", "Si", "Si", "Si", "Si", "Si", "Si", "Si", "Si", "Si", "Si", "Si", "Si", "Si", "Si", "Si", "Rh", "Rh", "Si", "Si", "Si", "Si", "Si", "Rh", "Rh", "Rh", "Rh", "Sn", "Sn", "Sn", "Sn", "Sn", "Sn", "Sn", "Sn", "Rh", "Rh", "Rh", "Rh", "Sn", "Sn", "Sn", "Sn", "Sn", "Sn", "Sn", "Sn", "Rh", "Rh", "Rh", "Rh", "Sn", "Sn", "Sn", "Sn", "Sn", "Sn", "Sn", "Sn"], "cartesian_positions_angstrom": [[1.051, 8.532, -15.031], [-1.751, 7.469, -14.938], [0.11, 1.673, -14.943], [-4.702, 6.489, -14.508], [-2.46, 5.167, -13.839], [-1.101, 9.825, -13.806], [0.998, 4.174, -13.699], [2.863, 7.046, -13.606], [-1.95, 2.14, -12.866], [-6.106, 4.905, -12.678], [-0.478, 7.074, -12.29], [-3.984, 7.663, -11.99], [-3.782, 3.85, -11.936], [-0.812, 4.32, -11.87], [1.761, 5.825, -11.428], [-1.815, 9.093, -11.306], [-0.524, 0.746, -11.169], [-3.817, 10.116, -10.447], [-3.803, 5.602, -10.297], [-0.012, 2.774, -10.101], [-3.809, 2.327, -10.181], [-0.007, 5.22, -9.883], [-5.684, 3.888, -9.918], [-5.749, 6.017, -8.919], [-1.894, 1.907, -8.917], [-2.036, 9.449, -8.9], [2.07, 5.77, -8.892], [-1.994, 5.765, -8.801], [-1.946, 3.817, -7.473], [1.916, 7.697, -7.541], [-5.807, 3.909, -7.524], [-5.688, 7.761, -7.423], [-1.937, 7.654, -7.428], [0.026, 7.7, -6.132], [-3.886, 3.852, -6.141], [-3.82, 7.696, -6.058], [-7.712, 3.847, -6.153], [0.006, 3.85, -6.134], [0.0, 9.616, -4.76], [-3.846, 5.77, -4.76], [-3.846, 9.616, -4.76], [0.0, 1.923, -4.76], [0.0, 5.77, -4.76], [1.923, 5.77, -3.4], [-1.923, 1.923, -3.4], [-1.923, 5.77, -3.4], [-1.923, 9.616, -3.4], [-5.77, 5.77, -3.4], [1.923, 7.693, -2.04], [-1.923, 3.846, -2.04], [-1.923, 7.693, -2.04], [-5.77, 3.846, -2.04], [-5.77, 7.693, -2.04], [-3.846, 7.693, -0.68], [-7.693, 3.846, -0.68], [0.0, 3.846, -0.68], [0.0, 7.693, -0.68], [-3.846, 3.846, -0.68], [-3.846, 9.616, 0.68], [0.0, 1.923, 0.68], [0.0, 5.77, 0.68], [0.0, 9.616, 0.68], [-3.846, 5.77, 0.68], [-1.923, 5.77, 2.04], [-1.923, 9.616, 2.04], [-5.77, 5.77, 2.04], [1.923, 5.77, 2.04], [-1.923, 1.923, 2.04], [-1.923, 7.693, 3.4], [-5.77, 3.846, 3.4], [-5.77, 7.693, 3.4], [1.923, 7.693, 3.4], [-1.923, 3.846, 3.4], [0.0, 3.846, 4.76], [0.0, 7.693, 4.76], [-3.846, 3.846, 4.76], [-3.846, 7.693, 4.76], [-3.846, 11.539, 4.76], [-0.0, 5.758, 6.13], [-0.003, 9.625, 6.114], [-3.837, 5.752, 6.122], [-3.84, 9.618, 6.101], [-0.012, 1.938, 6.137], [-1.928, 9.694, 7.457], [-5.761, 5.831, 7.478], [1.946, 5.762, 7.471], [-1.927, 5.678, 7.502], [-1.954, 1.869, 7.506], [-1.923, 7.708, 8.68], [-5.996, 3.935, 8.85], [-5.641, 7.737, 8.871], [1.933, 7.634, 8.882], [-1.886, 3.724, 8.904], [-0.048, 7.567, 10.062], [-3.669, 7.938, 10.187], [0.096, 3.659, 10.172], [3.712, 7.752, 10.419], [-4.748, 3.906, 10.753], [-2.471, 3.784, 11.165], [-2.611, 9.853, 11.319], [-0.467, 5.621, 11.3], [-3.391, 5.937, 11.34], [-0.155, 9.443, 11.409], [0.624, 2.157, 11.941], [-4.741, 9.434, 12.176], [-5.056, 5.105, 12.821], [-0.243, 0.169, 12.935], [0.966, 6.538, 12.917], [-1.945, 5.798, 13.165], [-2.388, 1.572, 13.531], [-1.858, 10.157, 13.831], [0.119, 4.129, 13.81], [-4.056, 7.442, 13.859], [-0.777, 7.289, 14.974], [-3.13, 4.34, 14.981], [-6.668, 5.306, 15.06], [2.669, 6.359, 15.071], [-3.862, 1.982, 15.96], [1.881, 3.892, 16.042], [-2.91, 8.745, 16.09], [-0.981, 2.988, 16.16], [-0.168, 5.405, 17.118], [-5.944, 3.468, 17.162], [2.013, 8.249, 17.144], [-3.722, 6.294, 17.112], [-2.79, 3.428, 18.206], [-4.672, 9.196, 18.22], [-1.14, 8.263, 18.189], [0.74, 2.511, 18.238], [-1.936, 5.852, 19.268], [-0.089, 0.079, 19.328], [0.937, 6.764, 19.32], [-4.877, 4.917, 19.288], [-2.164, 1.523, 20.32], [-4.072, 7.323, 20.353], [0.142, 4.383, 20.402], [-1.837, 10.143, 20.275], [-0.778, 7.272, 21.471], [-6.605, 5.357, 21.435], [-3.061, 4.484, 21.392], [2.646, 6.314, 21.617]]}}, {"contact_face": "(101)", "contact_strains_percent": [6.9, 0.1], "area_angstrom2": 88.8, "formula": "Rh23Si96Sn42", "electron_barrier_eV": 0.76, "hole_barrier_eV": 0.36, "interface_energy_J_per_m2": 0.84, "k_mesh": [6, 2, 1], "largest_force_eV_per_angstrom": 0.089, "relaxation_settled": true, "thickest_mixed_layer_angstrom": 0.6, "contact_atoms": 65, "contact_atoms_over_3.6_angstrom_from_the_semiconductors": 43, "structure_from_the_learned_potential": {"lattice_angstrom": [[3.846, 3.846, 0.0], [-11.539, 11.539, 0.0], [2.152, -2.472, 36.967]], "species": ["Sn", "Sn", "Sn", "Rh", "Rh", "Rh", "Sn", "Sn", "Sn", "Sn", "Sn", "Rh", "Sn", "Rh", "Sn", "Rh", "Sn", "Sn", "Rh", "Si", "Si", "Si", "Si", "Si", "Si", "Si", "Si", "Si", "Si", "Si", "Si", "Si", "Si", "Si", "Si", "Si", "Si", "Si", "Si", "Si", "Si", "Si", "Si", "Si", "Si", "Si", "Si", "Si", "Si", "Si", "Si", "Si", "Si", "Si", "Si", "Si", "Si", "Si", "Si", "Si", "Si", "Si", "Si", "Si", "Si", "Si", "Si", "Si", "Si", "Si", "Si", "Si", "Si", "Si", "Si", "Si", "Si", "Si", "Si", "Si", "Si", "Si", "Si", "Si", "Si", "Si", "Si", "Si", "Si", "Si", "Si", "Si", "Si", "Si", "Si", "Si", "Si", "Si", "Si", "Si", "Si", "Si", "Si", "Si", "Si", "Si", "Si", "Si", "Si", "Si", "Si", "Si", "Rh", "Si", "Si", "Si", "Rh", "Sn", "Sn", "Rh", "Sn", "Sn", "Rh", "Sn", "Sn", "Sn", "Sn", "Sn", "Rh", "Rh", "Rh", "Sn", "Sn", "Sn", "Sn", "Sn", "Sn", "Rh", "Rh", "Rh", "Sn", "Sn", "Sn", "Sn", "Sn", "Sn", "Rh", "Rh", "Rh", "Sn", "Sn", "Sn", "Sn", "Sn", "Sn", "Rh", "Rh", "Rh", "Sn", "Sn", "Sn"], "cartesian_positions_angstrom": [[2.524, 2.613, -14.87], [-4.162, 11.545, -14.901], [-3.099, 5.021, -14.806], [-10.339, 11.648, -14.516], [-5.595, 9.152, -14.491], [-0.705, 6.444, -14.33], [-7.673, 11.066, -14.055], [-2.865, 8.445, -14.002], [-1.951, 1.907, -13.664], [-6.36, 13.403, -12.799], [-5.534, 7.056, -12.703], [-2.982, 6.215, -12.413], [-0.807, 4.503, -12.333], [-7.564, 8.872, -12.375], [1.036, 2.01, -12.37], [3.234, 3.633, -12.262], [-4.996, 10.234, -12.022], [-0.414, 7.714, -11.905], [-6.234, 12.118, -10.548], [-7.541, 10.061, -10.306], [-3.745, 6.535, -10.175], [-7.829, 13.889, -10.249], [-0.04, 5.79, -10.17], [-0.073, 0.999, -10.132], [-3.854, 8.947, -10.013], [-5.708, 5.816, -8.938], [-9.701, 13.379, -8.9], [1.923, 5.685, -8.91], [-9.473, 9.772, -8.876], [-1.924, 5.85, -8.804], [-5.779, 9.579, -8.796], [-5.716, 11.596, -7.548], [-1.924, 3.828, -7.55], [1.829, 3.785, -7.516], [-1.854, 7.766, -7.468], [-5.82, 7.66, -7.452], [-9.592, 11.578, -7.421], [-7.707, 7.691, -6.098], [-7.638, 11.552, -6.13], [-3.804, 3.845, -6.115], [-3.836, 7.702, -6.144], [-11.582, 11.528, -6.146], [-0.04, 3.843, -6.121], [-7.693, 9.616, -4.76], [-7.693, 13.462, -4.76], [-3.846, 5.77, -4.76], [-3.846, 9.616, -4.76], [0.0, 1.923, -4.76], [0.0, 5.77, -4.76], [-5.77, 5.77, -3.4], [-5.77, 9.616, -3.4], [-1.923, 1.923, -3.4], [-1.923, 5.77, -3.4], [-9.616, 9.616, -3.4], [-9.616, 13.462, -3.4], [-5.77, 7.693, -2.04], [-5.77, 11.539, -2.04], [-1.923, 3.846, -2.04], [-1.923, 7.693, -2.04], [-9.616, 11.539, -2.04], [1.923, 3.846, -2.04], [-3.846, 3.846, -0.68], [-3.846, 7.693, -0.68], [-11.539, 11.539, -0.68], [0.0, 3.846, -0.68], [-7.693, 7.693, -0.68], [-7.693, 11.539, -0.68], [-3.846, 5.77, 0.68], [-3.846, 9.616, 0.68], [0.0, 1.923, 0.68], [0.0, 5.77, 0.68], [-7.693, 9.616, 0.68], [-7.693, 13.462, 0.68], [-1.923, 1.923, 2.04], [-1.923, 5.77, 2.04], [-9.616, 9.616, 2.04], [-9.616, 13.462, 2.04], [-5.77, 5.77, 2.04], [-5.77, 9.616, 2.04], [-1.923, 3.846, 3.4], [-1.923, 7.693, 3.4], [-9.616, 11.539, 3.4], [1.923, 3.846, 3.4], [-5.77, 7.693, 3.4], [-5.77, 11.539, 3.4], [-11.539, 11.539, 4.76], [0.0, 3.846, 4.76], [-7.693, 7.693, 4.76], [-7.693, 11.539, 4.76], [-3.846, 3.846, 4.76], [-3.846, 7.693, 4.76], [0.025, 1.918, 6.127], [-0.084, 5.769, 6.1], [-7.73, 9.618, 6.153], [-7.644, 13.464, 6.095], [-3.833, 5.776, 6.158], [-3.817, 9.61, 6.13], [1.854, 5.758, 7.365], [-5.764, 9.621, 7.446], [-9.523, 13.417, 7.456], [-1.898, 9.605, 7.529], [-9.663, 9.661, 7.576], [-1.938, 5.799, 7.598], [1.953, 3.845, 8.704], [-5.884, 11.506, 8.835], [-1.946, 3.755, 8.8], [-5.708, 7.724, 8.843], [-9.613, 11.614, 8.994], [-1.896, 7.75, 9.042], [0.034, 3.155, 9.866], [-7.764, 7.9, 10.085], [-0.11, 0.712, 10.133], [-3.871, 7.378, 10.255], [0.148, 7.37, 10.353], [-7.677, 11.288, 10.406], [-3.622, 9.514, 10.865], [-1.486, 8.791, 11.453], [0.374, 4.983, 11.722], [-6.76, 13.539, 11.772], [-7.803, 9.419, 11.952], [-2.713, 5.623, 11.908], [-5.587, 7.551, 12.221], [3.028, 4.015, 12.34], [-5.404, 10.718, 12.632], [1.364, 1.819, 12.601], [-1.481, 2.356, 13.91], [-8.33, 11.397, 13.92], [-2.744, 8.684, 13.819], [0.792, 3.933, 14.276], [-4.062, 6.26, 14.19], [-5.814, 12.772, 14.329], [-1.415, 5.575, 14.672], [-7.861, 14.691, 14.761], [-6.992, 8.334, 14.71], [1.024, 1.702, 16.06], [-5.586, 10.626, 15.988], [-4.058, 4.177, 15.889], [-7.76, 12.579, 16.45], [-2.461, 9.998, 16.208], [-1.127, 3.491, 16.432], [-9.119, 10.123, 16.833], [-3.895, 7.533, 16.575], [1.261, 4.973, 16.783], [-8.32, 14.674, 18.208], [-6.945, 8.268, 17.974], [-1.878, 5.684, 17.994], [-9.734, 12.256, 18.522], [-4.451, 9.655, 18.252], [0.556, 7.097, 18.359], [-6.796, 11.646, 18.811], [-1.62, 9.027, 18.641], [-0.388, 2.562, 18.881], [-9.465, 10.206, 20.3], [-4.264, 7.575, 20.024], [0.691, 5.008, 20.194], [-6.324, 9.496, 20.37], [-1.457, 6.92, 20.422], [-0.115, 0.446, 20.699], [-3.937, 10.924, 20.718], [-2.877, 4.487, 20.811], [-9.253, 13.41, 21.009]]}, "structure_relaxed_in_r2scan": {"lattice_angstrom": [[3.846, 3.846, 0.0], [-11.539, 11.539, 0.0], [2.211, -2.457, 36.947]], "species": ["Sn", "Sn", "Sn", "Rh", "Rh", "Rh", "Sn", "Sn", "Sn", "Sn", "Sn", "Rh", "Sn", "Rh", "Sn", "Rh", "Sn", "Sn", "Rh", "Si", "Si", "Si", "Si", "Si", "Si", "Si", "Si", "Si", "Si", "Si", "Si", "Si", "Si", "Si", "Si", "Si", "Si", "Si", "Si", "Si", "Si", "Si", "Si", "Si", "Si", "Si", "Si", "Si", "Si", "Si", "Si", "Si", "Si", "Si", "Si", "Si", "Si", "Si", "Si", "Si", "Si", "Si", "Si", "Si", "Si", "Si", "Si", "Si", "Si", "Si", "Si", "Si", "Si", "Si", "Si", "Si", "Si", "Si", "Si", "Si", "Si", "Si", "Si", "Si", "Si", "Si", "Si", "Si", "Si", "Si", "Si", "Si", "Si", "Si", "Si", "Si", "Si", "Si", "Si", "Si", "Si", "Si", "Si", "Si", "Si", "Si", "Si", "Si", "Si", "Si", "Si", "Si", "Rh", "Si", "Si", "Si", "Rh", "Sn", "Sn", "Rh", "Sn", "Sn", "Rh", "Sn", "Sn", "Sn", "Sn", "Sn", "Rh", "Rh", "Rh", "Sn", "Sn", "Sn", "Sn", "Sn", "Sn", "Rh", "Rh", "Rh", "Sn", "Sn", "Sn", "Sn", "Sn", "Sn", "Rh", "Rh", "Rh", "Sn", "Sn", "Sn", "Sn", "Sn", "Sn", "Rh", "Rh", "Rh", "Sn", "Sn", "Sn"], "cartesian_positions_angstrom": [[2.484, 2.571, -14.833], [-4.199, 11.538, -14.9], [-3.098, 5.017, -14.798], [-10.373, 11.642, -14.489], [-5.658, 9.191, -14.511], [-0.65, 6.393, -14.349], [-7.709, 11.071, -14.027], [-2.898, 8.479, -13.961], [-1.916, 1.907, -13.641], [-6.414, 13.376, -12.76], [-5.538, 7.099, -12.686], [-2.955, 6.247, -12.437], [-0.814, 4.493, -12.311], [-7.584, 8.895, -12.375], [1.043, 1.972, -12.298], [3.19, 3.624, -12.249], [-4.994, 10.236, -12.015], [-0.401, 7.74, -11.939], [-6.2, 12.089, -10.468], [-7.55, 10.016, -10.298], [-3.727, 6.547, -10.185], [-7.815, 13.882, -10.209], [-0.026, 5.831, -10.164], [-0.085, 0.952, -10.077], [-3.849, 8.947, -9.997], [-5.695, 5.825, -8.951], [-9.711, 13.38, -8.892], [1.92, 5.686, -8.893], [-9.452, 9.765, -8.826], [-1.917, 5.842, -8.807], [-5.768, 9.605, -8.79], [-5.715, 11.6, -7.523], [-1.92, 3.829, -7.543], [1.826, 3.787, -7.506], [-1.851, 7.768, -7.478], [-5.817, 7.667, -7.455], [-9.595, 11.583, -7.411], [-7.702, 7.687, -6.092], [-7.641, 11.55, -6.122], [-3.807, 3.845, -6.116], [-3.831, 7.705, -6.152], [-11.588, 11.528, -6.142], [-0.042, 3.845, -6.113], [-7.693, 9.616, -4.76], [-7.693, 13.462, -4.76], [-3.846, 5.77, -4.76], [-3.846, 9.616, -4.76], [0.0, 1.923, -4.76], [0.0, 5.77, -4.76], [-5.77, 5.77, -3.4], [-5.77, 9.616, -3.4], [-1.923, 1.923, -3.4], [-1.923, 5.77, -3.4], [-9.616, 9.616, -3.4], [-9.616, 13.462, -3.4], [-5.77, 7.693, -2.04], [-5.77, 11.539, -2.04], [-1.923, 3.846, -2.04], [-1.923, 7.693, -2.04], [-9.616, 11.539, -2.04], [1.923, 3.846, -2.04], [-3.846, 3.846, -0.68], [-3.846, 7.693, -0.68], [-11.539, 11.539, -0.68], [0.0, 3.846, -0.68], [-7.693, 7.693, -0.68], [-7.693, 11.539, -0.68], [-3.846, 5.77, 0.68], [-3.846, 9.616, 0.68], [0.0, 1.923, 0.68], [0.0, 5.77, 0.68], [-7.693, 9.616, 0.68], [-7.693, 13.462, 0.68], [-1.923, 1.923, 2.04], [-1.923, 5.77, 2.04], [-9.616, 9.616, 2.04], [-9.616, 13.462, 2.04], [-5.77, 5.77, 2.04], [-5.77, 9.616, 2.04], [-1.923, 3.846, 3.4], [-1.923, 7.693, 3.4], [-9.616, 11.539, 3.4], [1.923, 3.846, 3.4], [-5.77, 7.693, 3.4], [-5.77, 11.539, 3.4], [-11.539, 11.539, 4.76], [0.0, 3.846, 4.76], [-7.693, 7.693, 4.76], [-7.693, 11.539, 4.76], [-3.846, 3.846, 4.76], [-3.846, 7.693, 4.76], [0.016, 1.917, 6.128], [-0.092, 5.773, 6.11], [-7.737, 9.617, 6.147], [-7.654, 13.462, 6.084], [-3.833, 5.778, 6.156], [-3.822, 9.615, 6.117], [1.849, 5.753, 7.37], [-5.766, 9.629, 7.429], [-9.53, 13.418, 7.442], [-1.9, 9.62, 7.519], [-9.674, 9.658, 7.557], [-1.955, 5.802, 7.621], [1.948, 3.835, 8.704], [-5.9, 11.51, 8.82], [-1.951, 3.745, 8.816], [-5.742, 7.747, 8.824], [-9.617, 11.604, 8.971], [-1.873, 7.794, 9.042], [0.038, 3.126, 9.864], [-7.78, 7.926, 10.067], [-0.106, 0.704, 10.113], [-3.878, 7.376, 10.198], [0.148, 7.353, 10.371], [-7.699, 11.273, 10.384], [-3.614, 9.515, 10.775], [-1.5, 8.792, 11.412], [0.318, 4.945, 11.716], [-6.809, 13.555, 11.748], [-7.868, 9.398, 11.952], [-2.727, 5.644, 11.879], [-5.582, 7.549, 12.193], [3.014, 4.071, 12.339], [-5.428, 10.748, 12.584], [1.393, 1.85, 12.572], [-1.409, 2.317, 13.976], [-8.354, 11.408, 13.912], [-2.705, 8.647, 13.814], [0.821, 3.963, 14.287], [-4.046, 6.264, 14.184], [-5.825, 12.819, 14.331], [-1.403, 5.579, 14.649], [-7.85, 14.703, 14.771], [-7.009, 8.299, 14.684], [1.05, 1.685, 16.055], [-5.644, 10.637, 15.949], [-4.068, 4.178, 15.87], [-7.768, 12.565, 16.449], [-2.412, 9.976, 16.212], [-1.104, 3.485, 16.434], [-9.09, 10.104, 16.833], [-3.878, 7.568, 16.576], [1.27, 4.954, 16.812], [-8.307, 14.688, 18.206], [-6.965, 8.256, 17.967], [-1.883, 5.706, 17.986], [-9.692, 12.253, 18.54], [-4.512, 9.71, 18.223], [0.586, 7.116, 18.328], [-6.771, 11.638, 18.816], [-1.604, 9.024, 18.65], [-0.361, 2.556, 18.882], [-9.427, 10.195, 20.31], [-4.253, 7.589, 19.998], [0.703, 5.006, 20.195], [-6.323, 9.46, 20.375], [-1.407, 6.885, 20.425], [-0.06, 0.422, 20.694], [-3.927, 10.908, 20.722], [-2.817, 4.471, 20.823], [-9.204, 13.381, 21.022]]}}], "notes_on_the_results": {"notes": ["the chemical potentials given are in the middle of the range that the two crystals allow; the search could add or remove atoms at those, as if from a reservoir, and the interface energy includes what that gained; had the two crystals been their only source, with pure elements left over, the same cells would give about 1.2 J/m², or less if those elements reacted in turn", "in 2 of its 4 cells the two crystals have mixed, so the interface isn't abrupt: the barrier there is that of the mixed layer found, and not of the contact's own crystal and face, and the interface energy includes the heat of that reaction, as far as this thin cell and short search let it go"]}, "run_times": ["structure search with the learned potential PET-MAD, 5 runs (141 to 191 atoms): 424 to 792 s each on 16 vCPUs (AMD EPYC, Intel Xeon).", "r²SCAN relaxation in our DFT code, 4 runs (141 to 191 atoms): 93 to 429 s each on 16 vCPUs (AMD EPYC, Intel Xeon).", "r²SCAN single point in our DFT code (191 atoms): 2,562 s on 16 vCPUs (Intel Xeon).", "r²SCAN single point in our DFT code, 3 runs (141 to 163 atoms): 162 to 213 s each on 16 vCPUs (AMD EPYC, Intel Xeon)."]}